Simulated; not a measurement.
{"formula": "Rb2CdGeCl6", "space_group": "Fm-3m", "property": "Bader charges", "method": {"name": "r²SCAN+rVV10, with Bader's analysis of the density", "program": "our DFT code", "known_error": "In our tests on over 100 crystals, our DFT code's and VASP's mean charges of an element differed by 0.01 e in the median, and by about 0.3 e at most, in perchlorates, where our DFT code's match a calculation with all the electrons."}, "notes": ["A Bader charge is not an oxidation state: in a salt it's usually smaller, and in an alloy it also counts how the atoms share the space.", "Our own script averages the atoms' charges, and gives any maximum of the density on a bond between two like atoms of a non-metal or metalloid to those atoms.", "The remaining notes are on the crystal's structure and ground state.", "The gap of a halide in r²SCAN+rVV10 is typically 25 to 35% too narrow, by our tests."], "values": {"mean_charges_e": {"Rb": 0.89, "Cd": 1.21, "Ge": 1.22, "Cl": -0.7}, "mean_basin_volumes_Å3": {"Rb": 29.9, "Cd": 15.3, "Ge": 15.1, "Cl": 31.7}}, "structure": {"cell": {"a": 10.385}, "sites": [["Rb", "8c", 0.25, 0.25, 0.25], ["Cd", "4a", 0, 0, 0], ["Ge", "4b", 0.5, 0.5, 0.5], ["Cl", "24e", 0.2497, 0, 0]], "relaxed_in": "r²SCAN+rVV10", "starting_structure": "a calculated one from the Open Quantum Materials Database"}, "ground_state": {"method": "r²SCAN+rVV10", "program": "our DFT code", "energy_above_hull_meV_per_atom": 42, "magnetic_order": "none"}, "run_times": {"this_property": ["Our DFT code, r²SCAN+rVV10 single point with Bader charges (10 atoms, 5×5×5 k-mesh): 24 s on 4 vCPUs (Intel Xeon)."]}}